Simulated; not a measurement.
{"material": "amorphous SiO₂/largely crystalline HfO₂ with an oxide layer of 50% Cs and 50% Tl", "family": "dipole layers between amorphous silica and largely crystalline hafnia", "design": {"dopant": "Tl", "codopant": "Cs", "share": 50}, "added_cations_1e14_per_cm2": {"Cs": 3.63, "Tl": 3.63}, "method": "Learned potentials made this structure. NEP89 quenched the two films, and PET-MAD relaxed them, and then, with every mass set to 25 u, melted the middle of the stack at 5000 K, held it at 3200 K for 4.5 ps, cooled it to 1400 K in 9 ps and then to 100 K, and relaxed it. r²SCAN at 500 eV (PAW, Γ point, dipole correction) then relaxed it for up to 12 steps, towards 0.12 eV/Å. Atoms tagged 0 stayed where the potentials put them, and those tagged 2 moved as one body. The undoped stacks' and crystalline oxides' values were calculated beforehand in the DFT code, with the same PAW files. A threshold shift is the vacuum step of a blank, which is the same stack with a layer of HfO₂, less this stack's.", "check_against_measurements": "This method missed its check: for six elements, differences between mean shifts were 0.32 V off, where 0.25 was allowed and predicting no change gives 0.44. That supports a large change's direction, and not its size. The other quantities are unchecked. No measured shift was compared for Cs. No measured shift was compared for Tl.", "limits": "There is no silicon channel, gate metal or fixed charge, and the layer was put at the interface by hand. The potentials have no explicit long-range electrostatics. PET-MAD's energies favour large dipoles more than r²SCAN's do, so it probably exaggerates differences between layers. The slab's free faces can set its gap. The melt's height is fixed by an assumed volume for each oxide, which the added thickness mostly repeats.", "note": "This is one small glass. Its step scatters from glass to glass by 0.6 to 1.2 V, depending on the layer, so only the mean of many is a prediction. A state's shares are as the DFT code divides it among the atoms, and another division would give other shares.", "zero_of_the_shifts": "The blank only adds HfO₂ to HfO₂, which should shift nothing, yet its vacuum step lies 0.26 ± 0.05 V from that of the stack with no layer, for an unknown cause. So the zero of these shifts is unsure by about that much, and those from the blank were mostly more negative than the measured ones.", "threshold_shift_of_all_cells_V": {"mean": -1.722, "standard_error": 0.103, "cells": 122, "mean_from_the_stack_with_no_layer": -1.457}, "r2SCAN": {"vacuum_step_hafnia_less_silica_eV": 1.202, "slab_gap_eV": 2.679, "highest_filled_state_shares": {"O": 0.78, "Si": 0.0, "Hf": 0.04, "Cs": 0.01, "Tl": 0.17}, "lowest_empty_state_shares": {"O": 0.67, "Si": 0.21, "Hf": 0.0, "Cs": 0.05, "Tl": 0.07}, "threshold_shift_V": -3.588, "largest_force_left_eV_per_angstrom": 0.139, "dopants": {"Cs": {"effective_coordination_number": 5.36, "oxygen_bond_angstrom": 3.098, "share_of_its_oxygens_on_Si": 0.57, "share_of_its_oxygens_on_Hf": 0.48}, "Tl": {"effective_coordination_number": 3.93, "oxygen_bond_angstrom": 2.653, "share_of_its_oxygens_on_Si": 0.36, "share_of_its_oxygens_on_Hf": 0.79}}, "Si_O_Si_bridges": 46, "oxygens_on_one_Si": 4, "O_O_bonds": 0}, "structure_from_the_learned_potentials": {"cell_angstrom": [10.5, 10.5, 30.0], "elements": "O Si Si Si O O O Si O O O Si Si O Si O Si Si Si O Si O O Si O O O Si Si O O O O O Si O O Si O O Si O O O O Si O O Si O O O O Si O Si O O O Si Si O O Si O O O O O O O O Hf O O Hf O O O O Hf O O Hf Hf O Hf O O O Hf O Hf O O O O O Hf O Hf O O O Hf O O Hf O O Hf Hf O O Hf O O O O Hf Hf O O O O Hf O Hf O O Hf O O O Hf O O O Hf O Hf O O Hf O O O Cs Tl Tl O Tl Tl Cs Cs Cs", "tags": "111000111110010001101110010110011100010110000011001010110000011100100001212122111212211222111112212121112212111121222211221111222212112222221121111111111111", "positions_angstrom": [[4.018, 10.142, 11.386], [4.088, 3.797, 11.677], [6.347, 7.443, 9.291], [1.159, 3.825, 6.102], [6.919, 7.622, 6.117], [6.469, 1.469, 6.339], [10.028, 4.251, 10.076], [8.778, 3.688, 10.965], [10.251, 0.213, 12.672], [7.832, 0.582, 11.339], [5.347, 8.23, 14.903], [8.874, 3.632, 6.427], [10.361, 4.846, 8.602], [7.308, 9.165, 14.019], [3.841, 4.795, 5.906], [1.033, 4.197, 7.688], [7.846, 0.888, 7.016], [7.204, 1.29, 9.976], [4.745, 10.054, 9.959], [4.77, 3.497, 5.506], [6.713, 5.646, 11.916], [10.002, 0.998, 10.15], [1.269, 8.596, 13.035], [8.081, 8.376, 7.001], [1.217, 0.791, 8.338], [8.153, 4.875, 11.857], [1.856, 8.238, 7.519], [5.898, 9.808, 14.692], [0.557, 10.457, 9.523], [8.982, 2.022, 6.72], [10.392, 9.069, 8.971], [7.63, 2.868, 10.134], [5.497, 8.626, 9.988], [7.776, 7.032, 15.679], [2.26, 1.358, 7.236], [3.602, 4.779, 7.505], [3.718, 9.927, 8.729], [9.364, 1.067, 11.635], [2.317, 4.683, 5.313], [4.332, 2.222, 12.139], [3.941, 0.732, 12.585], [7.567, 8.204, 8.561], [1.594, 2.268, 6.087], [10.159, 4.002, 5.476], [4.715, 6.122, 5.584], [6.066, 3.047, 6.39], [5.502, 4.609, 12.003], [5.64, 0.902, 9.902], [0.318, 7.854, 7.995], [0.245, 6.421, 8.768], [1.468, 10.021, 10.79], [8.157, 9.908, 6.46], [2.366, 0.625, 13.063], [4.162, 3.597, 8.447], [9.392, 2.634, 12.063], [6.854, 7.605, 14.525], [7.372, 3.883, 5.865], [3.384, 2.216, 8.048], [7.768, 0.681, 8.602], [3.17, 9.232, 7.353], [5.41, 7.195, 6.594], [4.024, 3.885, 10.015], [6.699, 6.456, 10.503], [1.279, 10.05, 12.436], [5.585, 6.609, 8.109], [2.811, 0.039, 6.459], [6.753, 6.652, 13.184], [9.612, 7.793, 6.874], [8.996, 4.578, 7.75], [4.389, 8.449, 6.662], [5.712, 3.369, 7.962], [4.92, 0.188, 13.739], [4.109, 0.012, 24.258], [4.63, 5.479, 16.778], [5.582, 0.013, 22.873], [4.45, 4.138, 18.113], [2.817, 8.769, 24.63], [8.102, 7.011, 22.679], [7.467, 0.158, 18.558], [4.674, 0.366, 18.646], [9.218, 3.39, 17.636], [8.105, 3.512, 22.68], [7.254, 7.212, 18.547], [4.11, 3.512, 24.261], [6.694, 5.265, 23.165], [7.148, 8.801, 20.966], [8.882, 6.623, 17.496], [5.577, 7.013, 22.871], [0.01, 1.762, 24.681], [0.01, 8.764, 24.684], [6.105, 1.415, 17.663], [10.197, 8.1, 17.369], [7.963, 0.063, 20.432], [2.661, 3.339, 18.595], [1.763, 5.269, 21.091], [2.856, 0.013, 22.672], [5.257, 8.761, 24.686], [4.202, 8.595, 20.481], [9.362, 3.512, 24.261], [0.233, 2.059, 17.528], [1.443, 5.267, 23.159], [1.523, 8.47, 21.062], [9.138, 2.4, 19.633], [1.349, 2.084, 20.96], [1.447, 1.764, 23.158], [0.326, 7.016, 22.868], [9.877, 10.197, 19.886], [6.697, 1.762, 23.166], [4.117, 5.186, 19.942], [4.001, 1.898, 20.793], [0.624, 8.483, 19.284], [7.84, 6.984, 20.428], [5.582, 3.513, 22.874], [8.479, 4.82, 18.907], [1.446, 8.765, 23.157], [0.331, 0.014, 22.868], [0.008, 5.264, 24.684], [5.255, 5.264, 24.687], [6.963, 1.69, 21.062], [3.028, 6.92, 20.542], [9.359, 7.013, 24.261], [8.108, 0.006, 22.68], [6.139, 3.174, 18.943], [9.658, 7.14, 19.734], [2.134, 7.295, 18.795], [2.863, 3.547, 20.586], [2.854, 3.515, 22.677], [9.364, 0.01, 24.26], [8.068, 5.265, 24.634], [8.07, 1.765, 24.636], [0.444, 1.354, 19.403], [2.814, 5.269, 24.63], [7.765, 2.466, 16.77], [4.78, 2.636, 16.725], [6.695, 8.763, 23.164], [2.85, 7.022, 22.675], [0.329, 3.515, 22.868], [2.818, 1.766, 24.63], [4.106, 7.015, 24.259], [5.258, 1.762, 24.687], [3.587, 0.028, 20.265], [9.75, 5.013, 16.588], [8.068, 8.762, 24.637], [7.539, 3.522, 20.337], [6.129, 0.102, 16.027], [2.855, 4.454, 12.372], [1.866, 10.381, 19.087], [0.867, 3.584, 14.286], [9.46, 7.916, 12.438], [5.097, 8.14, 17.919], [6.913, 5.3, 21.057], [8.996, 10.338, 16.515], [6.002, 4.12, 15.216], [2.769, 6.945, 10.956], [2.694, 0.728, 16.414], [2.258, 6.941, 15.9]]}, "structure_after_r2SCAN": {"cell_angstrom": [10.5, 10.5, 30.0], "elements": "O Si Si Si O O O Si O O O Si Si O Si O Si Si Si O Si O O Si O O O Si Si O O O O O Si O O Si O O Si O O O O Si O O Si O O O O Si O Si O O O Si Si O O Si O O O O O O O O Hf O O Hf O O O O Hf O O Hf Hf O Hf O O O Hf O Hf O O O O O Hf O Hf O O O Hf O O Hf O O Hf Hf O O Hf O O O O Hf Hf O O O O Hf O Hf O O Hf O O O Hf O O O Hf O Hf O O Hf O O O Cs Tl Tl O Tl Tl Cs Cs Cs", "tags": "111000111110010001101110010110011100010110000011001010110000011100100001212122111212211222111112212121112212111121222211221111222212112222221121111111111111", "positions_angstrom": [[4.0, 10.167, 11.362], [4.12, 3.806, 11.646], [6.355, 7.438, 9.292], [1.159, 3.825, 6.102], [6.919, 7.622, 6.117], [6.469, 1.469, 6.339], [10.052, 4.206, 10.057], [8.808, 3.655, 10.976], [10.244, 0.162, 12.692], [7.826, 0.565, 11.338], [5.071, 8.157, 14.697], [8.874, 3.632, 6.427], [10.361, 4.846, 8.602], [7.093, 9.129, 13.999], [3.841, 4.795, 5.906], [1.033, 4.197, 7.688], [7.846, 0.888, 7.016], [7.212, 1.28, 9.989], [4.749, 10.043, 9.961], [4.77, 3.497, 5.506], [6.753, 5.62, 11.85], [10.009, 0.978, 10.171], [1.584, 8.78, 13.237], [8.081, 8.376, 7.001], [1.217, 0.791, 8.338], [8.192, 4.863, 11.836], [1.856, 8.238, 7.519], [5.667, 9.734, 14.633], [0.56, 10.444, 9.54], [8.982, 2.022, 6.72], [10.392, 9.069, 8.971], [7.65, 2.855, 10.128], [5.484, 8.604, 9.991], [7.461, 6.969, 15.621], [2.26, 1.358, 7.236], [3.602, 4.779, 7.505], [3.718, 9.927, 8.729], [9.362, 1.015, 11.659], [2.317, 4.683, 5.313], [4.423, 2.235, 12.037], [3.89, 0.803, 12.518], [7.567, 8.204, 8.561], [1.594, 2.268, 6.087], [10.159, 4.002, 5.476], [4.715, 6.122, 5.584], [6.066, 3.047, 6.39], [5.551, 4.578, 11.875], [5.652, 0.882, 9.866], [0.318, 7.854, 7.995], [0.245, 6.421, 8.768], [1.449, 9.964, 10.802], [8.157, 9.908, 6.46], [2.298, 0.853, 12.896], [4.162, 3.597, 8.447], [9.403, 2.592, 12.067], [6.613, 7.56, 14.42], [7.372, 3.883, 5.865], [3.384, 2.216, 8.048], [7.768, 0.681, 8.602], [3.17, 9.232, 7.353], [5.41, 7.195, 6.594], [3.967, 3.912, 9.99], [6.765, 6.426, 10.44], [1.302, 10.098, 12.455], [5.585, 6.609, 8.109], [2.811, 0.039, 6.459], [6.657, 6.63, 13.086], [9.612, 7.793, 6.874], [8.996, 4.578, 7.75], [4.389, 8.449, 6.662], [5.712, 3.369, 7.962], [4.78, 0.232, 13.721], [3.818, -0.151, 24.061], [4.394, 5.208, 16.512], [5.29, -0.15, 22.676], [4.156, 3.96, 17.924], [2.525, 8.607, 24.433], [7.81, 6.848, 22.481], [7.216, -0.003, 18.405], [4.389, 0.163, 18.571], [8.945, 3.271, 17.457], [7.814, 3.349, 22.482], [6.945, 7.04, 18.422], [3.818, 3.35, 24.063], [6.402, 5.102, 22.967], [6.892, 8.641, 20.767], [8.602, 6.482, 17.409], [5.285, 6.851, 22.673], [-0.281, 1.599, 24.484], [-0.282, 8.601, 24.486], [5.772, 1.251, 17.656], [9.947, 7.951, 17.073], [7.746, -0.112, 20.283], [2.359, 3.13, 18.412], [1.48, 5.105, 20.882], [2.565, -0.149, 22.475], [4.966, 8.598, 24.489], [3.898, 8.435, 20.32], [9.07, 3.349, 24.064], [-0.06, 1.924, 17.265], [1.152, 5.104, 22.962], [1.217, 8.33, 20.834], [8.928, 2.305, 19.432], [1.094, 1.882, 20.764], [1.155, 1.602, 22.96], [0.034, 6.853, 22.671], [9.636, 10.088, 19.647], [6.405, 1.6, 22.969], [3.816, 5.024, 19.722], [3.732, 1.73, 20.629], [0.378, 8.37, 19.038], [7.587, 6.818, 20.277], [5.29, 3.351, 22.676], [8.221, 4.696, 18.748], [1.154, 8.602, 22.959], [0.039, -0.148, 22.67], [-0.284, 5.101, 24.486], [4.963, 5.101, 24.489], [6.728, 1.524, 20.846], [2.718, 6.746, 20.343], [9.068, 6.85, 24.063], [7.816, -0.156, 22.483], [5.852, 3.052, 18.792], [9.372, 7.035, 19.449], [1.868, 7.152, 18.572], [2.597, 3.373, 20.407], [2.563, 3.352, 22.479], [9.073, -0.152, 24.062], [7.776, 5.102, 24.437], [7.779, 1.602, 24.438], [0.21, 1.242, 19.16], [2.523, 5.106, 24.432], [7.487, 2.297, 16.641], [4.485, 2.398, 16.599], [6.403, 8.6, 22.966], [2.558, 6.86, 22.477], [0.037, 3.352, 22.671], [2.526, 1.603, 24.432], [3.815, 6.852, 24.062], [4.966, 1.6, 24.489], [3.223, -0.14, 20.184], [9.414, 4.9, 16.392], [7.776, 8.6, 24.439], [7.297, 3.37, 20.184], [5.852, -0.079, 16.027], [2.915, 4.432, 12.414], [1.595, 10.232, 18.857], [0.901, 3.488, 14.39], [9.81, 7.96, 14.471], [4.866, 8.102, 17.881], [6.634, 5.14, 20.864], [8.637, 10.469, 16.382], [5.82, 3.791, 15.059], [2.692, 7.002, 11.22], [2.472, 0.416, 16.214], [2.362, 6.833, 15.69]]}, "run_times": ["melt and quench of 2 cells with the learned potential PET-MAD, 64 runs (156 atoms): 1,880 to 4,487 s each on 4 vCPUs (AMD EPYC, Intel Xeon).", "r²SCAN relaxation, 124 runs (156 atoms): 123 to 1,184 s each on 16 vCPUs (AMD EPYC, Intel Xeon).", "HSE06 single point, 4 runs (156 atoms): 455 to 1,571 s each on 16 vCPUs (AMD EPYC, Intel Xeon)."]}